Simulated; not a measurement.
{"material": "amorphous SiO₂/largely crystalline HfO₂ with an oxide layer of 75% Nb and 25% Dy", "family": "dipole layers between amorphous silica and largely crystalline hafnia", "design": {"dopant": "Dy", "codopant": "Nb", "share": 75}, "added_cations_1e14_per_cm2": {"Dy": 1.81, "Nb": 5.44}, "method": "Learned potentials made this structure. NEP89 quenched the two films, and PET-MAD relaxed them, and then, with every mass set to 25 u, melted the middle of the stack at 5000 K, held it at 3200 K for 4.5 ps, cooled it to 1400 K in 9 ps and then to 100 K, and relaxed it. r²SCAN in our DFT code at 500 eV (PAW, Γ point, dipole correction) then relaxed it for up to 12 steps, towards 0.12 eV/Å. Atoms tagged 0 stayed where the potentials put them, and those tagged 2 moved as one body. The undoped stacks' and crystalline oxides' values were calculated beforehand in our DFT code, with the same PAW files. A threshold shift is the vacuum step of a blank, which is the same stack with a layer of HfO₂, less this stack's. The learned potential is poor for open 4f shells, so it melted Y in place of Dy, and only the DFT relaxation tells the two apart. There Dy is trivalent, with its 4f electrons held in the core, so their levels are left out of the gap.", "check_against_measurements": "This method missed its check: for six elements, differences between mean shifts were 0.32 V off, where 0.25 was allowed and predicting no change gives 0.44. That supports a large change's direction, and not its size. The other quantities are unchecked. Measured with Dy alone, in other stacks: about −0.25 V from a 1 nm cap, of which an unknown share reached the interface (Van Elshocht et al., Journal of Vacuum Science and Technology B 27, 209, 2009). No measured shift was compared for Nb.", "limits": "There is no silicon channel, gate metal or fixed charge, and the layer was put at the interface by hand. The potentials have no explicit long-range electrostatics. PET-MAD's energies favour large dipoles more than r²SCAN's do, so it probably exaggerates differences between layers. The slab's free faces can set its gap. The melt's height is fixed by an assumed volume for each oxide, which the added thickness mostly repeats.", "note": "This is one small glass. Its step scatters from glass to glass by 0.6 to 1.2 V, depending on the layer, so only the mean of many is a prediction. A state's shares are as our DFT code divides it among the atoms, and another division would give other shares.", "caution": "Some of these results are doubtful; see the notes after them.", "zero_of_the_shifts": "The blank only adds HfO₂ to HfO₂, which should shift nothing, yet its vacuum step lies 0.26 ± 0.05 V from that of the stack with no layer, for an unknown cause. So the zero of these shifts is unsure by about that much, and those from the blank were mostly more negative than the measured ones. This layer's mean shift is negative from the blank and positive from the stack with no layer, so the calculation doesn't show which way it moves a threshold.", "threshold_shift_of_all_cells_V": {"mean": -0.151, "standard_error": 0.07, "cells": 128, "mean_from_the_stack_with_no_layer": 0.113}, "r2SCAN": {"vacuum_step_hafnia_less_silica_eV": -1.59, "slab_gap_eV": 3.479, "highest_filled_state_shares": {"Si": 0.0, "O": 0.95, "Hf": 0.05, "Nb": 0.0, "Dy": 0.0}, "lowest_empty_state_shares": {"Si": 0.01, "O": 0.34, "Hf": 0.03, "Nb": 0.62, "Dy": 0.01}, "threshold_shift_V": -0.715, "largest_force_left_eV_per_angstrom": 0.09, "dopants": {"Dy": {"effective_coordination_number": 5.04, "oxygen_bond_angstrom": 2.255, "share_of_its_oxygens_on_Si": 0.56, "share_of_its_oxygens_on_Hf": 0.0}, "Nb": {"effective_coordination_number": 4.88, "oxygen_bond_angstrom": 1.926, "share_of_its_oxygens_on_Si": 0.4, "share_of_its_oxygens_on_Hf": 0.4}}, "Si_O_Si_bridges": 40, "oxygens_on_one_Si": 16, "O_O_bonds": 0}, "structure_from_the_learned_potentials": {"cell_angstrom": [10.5, 10.5, 30.0], "elements": "Si O Si Si Si O O Si O O Si O O O O O Si O Si O O O O Si O Si Si O O O O Si O O O Si Si Si O O O Si Si Si Si O Si O O O O O O Si O O Si O O O O O O O O O Si O O Si O O Hf Hf O O O O Hf O Hf O O O O O O O Hf O O O O Hf Hf O O O Hf Hf O O Hf Hf O O O Hf O O O O O O O Hf Hf O Hf O O O O O O O O Hf O Hf O Hf Hf O O Hf O Hf O Hf O Hf Hf O O O O O O O Nb O O O O Dy O Nb O Nb O Dy O O Nb Nb O O O Nb", "tags": "00010100000110000111010101100011010000111011011010101100001101001110101121222121112211121121222212212221221122112221221111221112121121122122111111111111111111111111111111", "positions_angstrom": [[4.517, 4.554, 6.407], [3.075, 4.313, 7.101], [4.161, 9.939, 6.425], [4.758, 6.928, 17.371], [8.043, 7.101, 6.49], [4.347, 0.62, 10.422], [4.951, 3.144, 5.751], [3.866, 0.668, 8.905], [1.1, 3.578, 8.767], [8.564, 9.489, 8.856], [5.426, 1.963, 6.768], [7.951, 9.362, 11.606], [5.559, 10.017, 12.454], [9.339, 2.092, 8.496], [1.422, 2.11, 6.66], [8.844, 5.83, 5.894], [1.598, 0.598, 7.241], [1.241, 10.226, 14.433], [4.23, 9.963, 11.535], [10.025, 8.064, 10.577], [9.036, 8.365, 6.552], [2.964, 8.244, 13.78], [6.899, 2.22, 7.333], [10.285, 7.229, 11.945], [2.257, 0.732, 8.719], [4.942, 7.061, 11.234], [9.132, 9.434, 10.401], [7.51, 6.721, 7.988], [4.508, 1.939, 8.122], [8.569, 0.456, 6.599], [9.937, 8.159, 13.228], [2.61, 6.783, 13.177], [5.689, 4.797, 7.514], [6.001, 7.162, 16.359], [2.621, 10.382, 6.205], [6.006, 6.187, 8.286], [9.541, 4.578, 6.609], [8.461, 1.982, 7.114], [3.863, 6.271, 12.218], [5.534, 6.271, 9.901], [9.984, 0.17, 10.946], [9.264, 9.726, 7.389], [4.08, 3.462, 14.934], [2.064, 6.441, 16.2], [1.624, 3.633, 7.214], [9.362, 9.882, 15.178], [6.754, 8.931, 12.65], [5.227, 0.574, 5.953], [6.208, 7.467, 12.193], [0.638, 4.596, 6.35], [10.392, 4.143, 13.197], [5.017, 7.252, 7.566], [7.178, 9.017, 14.227], [2.748, 9.841, 13.966], [9.304, 4.631, 8.243], [4.519, 5.859, 5.416], [5.155, 7.275, 5.939], [0.322, 10.137, 7.433], [4.993, 4.812, 14.914], [2.939, 10.37, 12.429], [6.736, 7.377, 5.555], [2.031, 7.883, 19.042], [4.384, 8.617, 5.518], [4.37, 9.854, 8.064], [2.228, 5.969, 14.574], [9.711, 3.596, 10.697], [9.28, 4.38, 12.044], [8.979, 3.137, 6.092], [4.185, 8.474, 10.853], [10.008, 3.449, 9.128], [10.345, 1.842, 14.378], [9.26, 5.968, 11.828], [3.744, 2.894, 23.063], [1.96, 6.485, 20.416], [8.987, 1.483, 22.578], [3.746, 1.522, 24.538], [1.996, 4.012, 22.761], [3.734, 0.322, 20.968], [0.245, 2.897, 23.059], [7.218, 2.495, 21.034], [5.455, 1.51, 20.318], [7.193, 5.48, 20.282], [5.492, 1.483, 22.577], [3.741, 6.781, 24.509], [0.291, 2.39, 20.939], [0.235, 7.786, 20.942], [7.423, 1.03, 19.0], [1.999, 9.268, 22.749], [5.469, 6.424, 20.469], [1.69, 10.372, 19.622], [7.244, 4.342, 24.582], [9.188, 3.001, 18.712], [3.74, 4.339, 24.584], [0.247, 8.152, 23.03], [5.492, 5.49, 24.147], [8.992, 4.009, 22.767], [0.556, 2.506, 16.643], [3.75, 9.578, 24.568], [8.997, 0.227, 24.155], [0.282, 9.005, 19.19], [5.492, 4.01, 22.772], [0.246, 4.342, 24.576], [7.247, 8.148, 23.034], [3.892, 3.747, 18.498], [0.243, 6.782, 24.501], [5.49, 6.737, 22.555], [3.867, 2.855, 20.869], [8.879, 6.526, 20.408], [5.501, 9.266, 22.752], [1.996, 6.741, 22.551], [9.265, 10.209, 20.086], [5.779, 3.036, 18.801], [7.241, 1.524, 24.539], [0.248, 9.579, 24.568], [0.246, 1.523, 24.529], [8.949, 1.719, 20.381], [3.748, 8.149, 23.031], [7.241, 6.782, 24.51], [7.438, 2.627, 17.604], [3.739, 7.826, 20.969], [3.844, 1.493, 18.69], [4.215, 9.638, 17.634], [8.988, 6.738, 22.552], [7.251, 9.578, 24.573], [4.88, 5.314, 17.6], [3.694, 5.383, 20.0], [7.537, 4.706, 17.398], [1.996, 5.49, 24.14], [7.256, 7.983, 20.839], [7.241, 2.895, 23.065], [7.476, 9.237, 17.166], [7.529, 9.413, 19.229], [8.994, 5.489, 24.142], [9.0, 7.818, 18.893], [2.087, 0.601, 16.722], [5.499, 0.227, 24.156], [2.0, 1.485, 22.576], [0.377, 4.094, 18.03], [8.996, 9.267, 22.75], [1.999, 0.228, 24.154], [1.914, 3.21, 18.97], [2.212, 1.663, 20.411], [3.686, 9.372, 19.6], [3.381, 7.295, 16.63], [7.202, 3.304, 15.423], [2.067, 5.136, 17.226], [7.814, 3.778, 12.521], [0.2, 5.488, 19.671], [6.074, 1.037, 16.394], [8.636, 1.27, 16.497], [3.937, 0.699, 16.764], [7.941, 6.049, 14.9], [10.368, 9.955, 17.495], [2.511, 3.365, 14.488], [5.706, 9.978, 19.868], [9.844, 0.044, 13.072], [4.042, 2.865, 16.472], [0.618, 3.534, 14.84], [7.667, 1.073, 13.744], [6.851, 2.683, 13.755], [0.738, 7.333, 16.288], [9.399, 7.64, 15.293], [5.126, 7.592, 18.825], [1.326, 6.743, 12.169], [7.461, 10.384, 15.742], [0.25, 0.627, 16.117], [3.859, 10.484, 14.945], [10.298, 4.724, 16.019], [4.957, 2.54, 13.842], [6.622, 5.392, 15.941]]}, "structure_after_r2SCAN": {"cell_angstrom": [10.5, 10.5, 30.0], "elements": "Si O Si Si Si O O Si O O Si O O O O O Si O Si O O O O Si O Si Si O O O O Si O O O Si Si Si O O O Si Si Si Si O Si O O O O O O Si O O Si O O O O O O O O O Si O O Si O O Hf Hf O O O O Hf O Hf O O O O O O O Hf O O O O Hf Hf O O O Hf Hf O O Hf Hf O O O Hf O O O O O O O Hf Hf O Hf O O O O O O O O Hf O Hf O Hf Hf O O Hf O Hf O Hf O Hf Hf O O O O O O O Nb O O O O Dy O Nb O Nb O Dy O O Nb Nb O O O Nb", "tags": "00010100000110000111010101100011010000111011011010101100001101001110101121222121112211121121222212212221221122112221221111221112121121122122111111111111111111111111111111", "positions_angstrom": [[4.517, 4.554, 6.407], [3.075, 4.313, 7.101], [4.161, 9.939, 6.425], [5.213, 6.669, 17.033], [8.043, 7.101, 6.49], [4.454, 0.582, 10.37], [4.951, 3.144, 5.751], [3.866, 0.668, 8.905], [1.1, 3.578, 8.767], [8.564, 9.489, 8.856], [5.426, 1.963, 6.768], [8.214, 9.213, 11.543], [5.815, 9.945, 12.264], [9.339, 2.092, 8.496], [1.422, 2.11, 6.66], [8.844, 5.83, 5.894], [1.598, 0.598, 7.241], [1.556, 10.033, 14.324], [4.443, 9.866, 11.418], [10.246, 8.0, 10.451], [9.036, 8.365, 6.552], [3.167, 8.045, 13.632], [6.899, 2.22, 7.333], [10.497, 7.144, 11.817], [2.257, 0.732, 8.719], [5.093, 6.959, 11.203], [9.317, 9.354, 10.306], [7.51, 6.721, 7.988], [4.508, 1.939, 8.122], [8.569, 0.456, 6.599], [10.261, 8.039, 13.142], [2.765, 6.605, 13.035], [5.689, 4.797, 7.514], [6.441, 6.937, 16.019], [2.621, 10.382, 6.205], [6.006, 6.187, 8.286], [9.541, 4.578, 6.609], [8.461, 1.982, 7.114], [4.047, 6.102, 12.137], [5.624, 6.163, 9.88], [10.196, 0.094, 10.773], [9.264, 9.726, 7.389], [4.455, 3.254, 14.665], [2.412, 6.297, 16.088], [1.624, 3.633, 7.214], [9.725, 9.747, 14.95], [6.972, 8.832, 12.521], [5.227, 0.574, 5.953], [6.376, 7.374, 12.124], [0.638, 4.596, 6.35], [10.543, 4.136, 13.137], [5.017, 7.252, 7.566], [7.41, 8.928, 14.081], [3.036, 9.635, 13.823], [9.304, 4.631, 8.243], [4.519, 5.859, 5.416], [5.155, 7.275, 5.939], [0.322, 10.137, 7.433], [5.487, 4.52, 14.56], [3.139, 10.21, 12.309], [6.736, 7.377, 5.555], [2.628, 7.544, 18.735], [4.384, 8.617, 5.518], [4.37, 9.854, 8.064], [2.335, 5.826, 14.446], [9.776, 3.52, 10.698], [9.406, 4.371, 12.015], [8.979, 3.137, 6.092], [4.364, 8.369, 10.777], [10.008, 3.449, 9.128], [10.805, 1.73, 14.124], [9.408, 5.938, 11.698], [4.31, 2.562, 22.736], [2.529, 6.166, 20.113], [9.554, 1.151, 22.251], [4.312, 1.19, 24.211], [2.563, 3.68, 22.434], [4.295, 0.003, 20.644], [0.812, 2.566, 22.732], [7.776, 2.174, 20.715], [6.005, 1.202, 20.011], [7.761, 5.19, 19.962], [6.059, 1.152, 22.25], [4.308, 6.45, 24.182], [0.848, 2.057, 20.615], [0.802, 7.52, 20.591], [7.967, 0.756, 18.688], [2.566, 8.937, 22.422], [6.046, 6.137, 20.14], [2.242, 10.03, 19.282], [7.811, 4.011, 24.255], [9.697, 2.776, 18.485], [4.307, 4.008, 24.257], [0.814, 7.82, 22.703], [6.059, 5.158, 23.82], [9.559, 3.677, 22.44], [1.014, 2.359, 16.369], [4.317, 9.246, 24.241], [9.564, -0.104, 23.828], [0.866, 8.644, 18.766], [6.059, 3.678, 22.445], [0.813, 4.01, 24.249], [7.814, 7.817, 22.707], [4.402, 3.486, 18.214], [0.81, 6.45, 24.174], [6.056, 6.405, 22.228], [4.405, 2.531, 20.574], [9.432, 6.247, 20.092], [6.068, 8.935, 22.425], [2.563, 6.41, 22.224], [9.832, 9.883, 19.758], [6.286, 2.796, 18.533], [7.808, 1.192, 24.212], [0.815, 9.248, 24.241], [0.813, 1.191, 24.202], [9.508, 1.378, 20.078], [4.315, 7.818, 22.704], [7.808, 6.45, 24.183], [7.966, 2.485, 17.4], [4.307, 7.501, 20.664], [4.372, 1.24, 18.399], [4.632, 9.36, 17.323], [9.555, 6.406, 22.225], [7.818, 9.247, 24.246], [5.354, 5.05, 17.233], [4.27, 5.084, 19.703], [8.035, 4.555, 17.131], [2.562, 5.158, 23.813], [7.805, 7.686, 20.504], [7.808, 2.564, 22.738], [8.027, 8.956, 16.854], [8.105, 9.138, 18.906], [9.56, 5.158, 23.815], [9.544, 7.509, 18.537], [2.493, 0.444, 16.526], [6.066, -0.104, 23.829], [2.567, 1.154, 22.249], [0.885, 3.852, 17.826], [9.563, 8.935, 22.423], [2.566, -0.104, 23.827], [2.446, 2.929, 18.687], [2.758, 1.326, 20.087], [4.239, 9.039, 19.297], [3.838, 7.049, 16.294], [7.557, 3.062, 15.273], [2.504, 4.997, 17.096], [7.94, 3.789, 12.476], [0.724, 5.194, 19.463], [6.428, 0.79, 16.143], [9.051, 1.141, 16.23], [4.36, 0.461, 16.521], [8.448, 5.892, 14.676], [10.758, 9.824, 17.261], [2.893, 3.303, 14.203], [6.259, 9.682, 19.51], [10.202, -0.052, 12.891], [4.404, 2.658, 16.195], [1.001, 3.451, 14.624], [8.076, 0.958, 13.519], [7.12, 2.499, 13.593], [1.151, 7.273, 16.363], [9.782, 7.544, 15.287], [5.618, 7.295, 18.495], [1.521, 6.567, 11.983], [7.857, 10.224, 15.515], [0.662, 0.488, 15.891], [4.218, 10.233, 14.722], [10.746, 4.589, 15.901], [5.25, 2.201, 13.643], [7.106, 5.17, 15.646]]}, "notes_on_the_results": {"known_limit": "Where our DFT code holds a lanthanide's 4f shell in the core, it uses pslibrary's PAW files with an added f projector. That projector was set by agreement with VASP, so a repeat in VASP isn't wholly independent. "}, "run_times": ["melt and quench of 2 cells with the learned potential PET-MAD, 64 runs (170 atoms): 2,602 to 6,623 s each on 4 vCPUs (AMD EPYC, Intel Xeon).", "r²SCAN relaxation in our DFT code, 128 runs (170 atoms): 112 to 731 s each on 16 vCPUs (AMD EPYC, Intel Xeon).", "HSE06 single point in our DFT code, 4 runs (170 atoms): 587 to 910 s each on 16 vCPUs (AMD EPYC, Intel Xeon)."]}